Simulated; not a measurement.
{"formula": "Cu2SiS3", "space_group": "Cc", "property": "barrier to an ion's migration", "of": {"ion": "Cu", "charge": 1, "mechanism": "vacancy", "path": "the easiest that leads in all three directions"}, "method": {"name": "r²SCAN in a supercell, on paths from nudged elastic bands in the learned potential PET-MAD", "program": "The DFT code, with UPET 0.3.1 and ASE 3.30 for the paths", "known_error": "For vacancies of singly charged cations in eleven crystals in our tests, plain r²SCAN missed measured barriers by 0.1 eV on average, and at worst by 0.3 eV."}, "notes": ["The barrier is the least energy, above the lowest form of one isolated vacancy, at which the hops that were found join into one network in three directions. The energy to make the vacancy, its binding to other defects, and zero-point motion are left out.", "The supercell has 60 atoms and repeats every 10.2 Å, with the crystal's lattice held. The vacancy is made by removing Cu⁺, against a uniform background charge, so no polaron goes with it.", "The potential's own figures and the size corrections come from structures that the learned potential PET-MAD relaxed and DFT didn't. The potential was trained on r²SCAN, and has no notion of charge.", "Each energy has its own size correction, for the strain between the defect and its periodic copies, which the potential finds in a cell of 300 atoms.", "An element's sites are numbered in the order in which the structure lists them.", "The search follows a limited number of forms and hops, and can miss a lower path.", "Fixed settings of the search for hops, unless a run says otherwise: BFGS relaxes the defect's forms to 0.015 eV/Å or for 150 steps, whichever comes first. Each hop is first relaxed halfway along, in up to 5 of the roomiest ways past the atoms in between. Only hops that may bear on a barrier, and a few more, get a band, by one of those ways. Another way gets one only if its middle lies below that band's top, so a lower way can be missed. A band starts with 5 to 9 images between its ends, and has springs of 1 eV/Å² and the improved tangent. FIRE moves it to 0.3 eV/Å or for 25 steps, and then, with its top image climbing and looser limits for the others, to 0.04 eV/Å or for 80 steps. A band that passes a resting place is split there. A top image that hasn't settled is then moved on its own, by BFGS. A hop is given up if its ends relax to other places, if over 0.12 eV/Å is left on its top image, or if an atom jumps over 2.2 Å between images. In a larger cell BFGS relaxes each form and saddle to 0.01 eV/Å or for 110 steps, with a saddle kept from moving along its unstable mode, or along its band if none is found. It counts as lost there if its fastest atom's distance to one of its 4 nearest neighbours changes by over 0.3 Å. Any band still running 120 minutes into the search is stopped, and so is any relaxation at 180 minutes.", "Fixed settings of the denser bands in PET-MAD: up to 12 hops that still have no saddle, and may decide the easiest path or the barrier that was asked for, get such bands from two starts, and keep the lower. Those have 7 to 35 images between their ends, whatever number the run has set, and springs of 5 eV/Å². FIRE moves them whole for up to 250 steps, and only then do their top images climb, by BFGS. They are given up 220 minutes into the search, and in this potential the search's other two limits on time are 180 minutes longer than usual.", "Fixed settings of DFT's correction of a hop: it takes up to 10 quasi-Newton steps, which start from the potential's force constants and move no atom over 0.2 Å. They end once the next is predicted to change the energy by under 0.02 eV, or 0.06 after the last that is allowed, and that change is added. A saddle whose first forces reach 0.15 eV/Å (rms) is also tested by a step off it, if any step is left.", "The remaining notes are on the crystal's structure and ground state.", "r²SCAN puts Cu's and Ag's filled d levels too high, so such a compound's gap is typically 0.6 to 1.1 eV too narrow, and can close."], "structure": {"cell": {"a": 6.308, "b": 11.103, "c": 6.288, "beta": 108.32}, "sites": [["Cu", "4a", 0, 0.0875, 0], ["Cu", "4a", 0, 0.2549, 0.4969], ["Si", "4a", 0.0215, 0.4152, 0.0197], ["S", "4a", 0.3716, 0.4158, 0.1168], ["S", "4a", 0.3821, 0.2387, 0.6171], ["S", "4a", 0.387, 0.0758, 0.1442]], "relaxed_in": "r²SCAN", "starting_structure": "a calculated one from the Materials Project"}, "values": {"barrier_in_all_three_directions_eV": 0.76, "hops_calculated_in_DFT": [{"between": "Cu2 and Cu1", "length_Å": 3.64, "direction": "in the bc plane", "saddle_above_the_lowest_form_eV": 0.6}, {"between": "Cu2 and Cu1", "length_Å": 3.61, "saddle_above_the_lowest_form_eV": 0.66}, {"between": "Cu2 and Cu1", "length_Å": 3.67, "direction": "in the bc plane", "saddle_above_the_lowest_form_eV": 0.69}, {"between": "Cu2 and Cu1", "length_Å": 3.6, "saddle_above_the_lowest_form_eV": 0.74}, {"between": "Cu2 and Cu1", "length_Å": 3.8, "direction": "along b", "saddle_above_the_lowest_form_eV": 0.76}, {"between": "Cu1 and Cu1", "length_Å": 3.7, "direction": "in the bc plane", "saddle_above_the_lowest_form_eV": 0.79}], "energy_above_the_lowest_form_eV": {"Cu2": 0.0, "Cu1": 0.02}, "neighbours_of_the_moving_ion": {"at_the_limiting_saddle": "2 S at 2.18 to 2.35 Å, 3 more S at 2.71 to 2.79 Å and 1 Si at 2.97 Å", "nearest_other_atom_there": "Cu at 2.46 Å", "nearest_S_there_had_they_not_moved": "2.01 to 2.40 Å", "nearest_S_when_it_is_on_its_lattice_site": "4 at 2.27 to 2.33 Å"}, "size_correction_in_the_barrier_eV": -0.04, "by_the_learned_potential_alone": {"barrier_in_all_three_directions_eV": 0.71, "energies_along_the_limiting_hop_without_size_correction_eV": [0.0, 0.2, 0.53, 0.75, 0.7, 0.51, 0.27, 0.12, 0.01], "limiting_hop_bows_by_Å": 0.8}}, "ground_state": {"method": "r²SCAN", "program": "dft", "energy_above_hull_meV_per_atom": 6, "magnetic_order": "none"}, "notes_on_the_results": {"notes": ["As the potential relaxes it, without DFT, the vacancy is lowest at Cu2. It is 0.01 eV higher at Cu1.", "On the potential's vacancy and saddle, r²SCAN found forces of 0.07 eV/Å (rms). Relaxing them in r²SCAN moved atoms by up to 0.07 Å. That took 1 step for the vacancy and 1 step for the saddle.", "Of 11 candidate hops, the potential has a finished band for 9. With no correction for the cell's size, it has the limiting hop's top at 0.75 eV. The lowest hops that this calculation left to the potential are one from Cu2 to Cu2, of 3.69 Å along ⟨101⟩, with its top at 0.80 eV; one from Cu2 to Cu2, of 5.11 Å along [1 0 −1], at 1.07 eV; one from Cu1 to Cu1, of 5.16 Å, at 1.12 eV. Those with no finished band include one from Cu2 to Cu1, of 5.23 Å, whose roughly relaxed middle lies at 1.09 eV.", "The easiest path, which crosses the crystal along [1 0 −1], takes 0.66 eV, by a calculation that rests partly on structures which only the potential relaxed.", "In the supercell the potential has 0.65 eV for the saddle that limits its own easiest path, and on the same structures, with no atom moved, a second potential, PET-OMat, has 0.63 eV."]}, "run_times": {"this_property": ["The learned potential PET-MAD, relaxations and nudged elastic bands for a vacancy's hops, then single points of the smaller cell in PET-OMat (59 atoms, at least 9 paths, minima and saddles relaxed again with 299 atoms): 3.6 min on 16 vCPUs (Intel Xeon).", "The learned potential PET-MAD, finite-difference Hessian to precondition DFT's steps, 8 runs (59 atoms): 46 to 61 s each on 4 vCPUs (AMD EPYC), summing to 6.6 min.", "r²SCAN single point, 13 runs (59 atoms, 1 k-point, charged cell): 19 to 29 s each on 4 vCPUs (AMD EPYC), summing to 5.1 min.", "r²SCAN single point, 3 runs (59 atoms, 1 k-point, charged cell): 15 to 20 s each on 4 vCPUs (AMD EPYC), summing to 54 s.", "Together these used 1.8 vCPU-hours."]}}